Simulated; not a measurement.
{"formula": "CaYIO6", "space_group": "P-31c", "property": "spin–orbit splittings at the band edges", "method": {"name": "r²SCAN with spin–orbit coupling", "program": "dft", "known_error": "In our tests on 11 semiconductors with no atom heavier than tellurium, r²SCAN's split-off energies were typically 5% under the measured ones (in Carrier and Wei, arXiv:cond-mat/0403409), while its gaps are usually too narrow, and its spin splittings have had only one test against measurement (Sakano et al., arXiv:1205.3005)."}, "notes": ["The bands, and so the gap, were made self-consistent with spin–orbit coupling, with no atom moved.", "The crystal has an inversion, which with time reversal keeps every level twofold, so no band's spins are split.", "Coordinates of k are in the reciprocal axes of the conventional cell.", "The remaining notes are on the crystal's structure and ground state.", "The gap in r²SCAN is typically 20 to 30% too narrow, by our tests."], "structure": {"cell": {"a": 5.562, "c": 9.432}, "sites": [["Ca", "2b", 0, 0, 0], ["Y", "2c", "1/3", "2/3", 0.25], ["I", "2d", "2/3", "1/3", 0.25], ["O", "12i", 0.0512, 0.3887, 0.6377]], "relaxed_in": "r²SCAN", "starting_structure": "a calculated one from the Alexandria database"}, "values": {"r²SCAN_gap_without_the_coupling_eV": 3.48, "r²SCAN_gap_with_the_coupling_eV": 3.49, "valence_top_at": "near k = (0.45, −0.21, 0.32)", "conduction_bottom_at": "Γ", "valence_spin_splitting_meV": 0, "valence_spin_splitting_coefficient_α_eV_Å": 0, "conduction_spin_splitting_meV": 0, "conduction_spin_splitting_coefficient_α_eV_Å": 0}, "ground_state": {"method": "r²SCAN", "program": "dft", "energy_above_hull_meV_per_atom": 41, "magnetic_order": "none"}, "notes_on_the_results": {"notes": ["Without the coupling, neither edge is a threefold level that lies clear of the other bands, so no split-off energy is given."]}, "run_times": {"this_property": ["r²SCAN+SOC single point with band energies (18 atoms, 48 k-points, with a search for the band edges over many further k-points): 20 s on 16 vCPUs (Intel Xeon)."]}}